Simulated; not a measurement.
{"title": "HF breaking the Ge–Ge dimer bond of (*Ge)₂(*GeH)Ge(NH₂), on Ge(100)-(2×1), with one H on each dimer atom", "sort": "cleavage of a dimer bond", "process": "chemical etching, by neutral molecules or atoms in a vacuum, with no ions, light or solvent", "equation": "(*Ge)₂(*GeH)Ge(NH₂) + HF(g) → (*Ge)₂GeF(NH₂) + *GeH₂", "notation": "A star marks an atom that is bound to the rest of the solid, a dot a dangling bond, and (g) one molecule or atom in the gas.", "surface": "Ge(100)-(2×1), with one H on each dimer atom. On the reacting Ge atom, NH₂ took the place of H.", "molecules": ["HF, hydrogen fluoride"], "series": [{"series": "A molecule breaks one of a surface atom's bonds (the proton's relay: none; the surface: Ge(100)-(2×1), with one H on each dimer atom; the site: 1; the bond: to *GeH (a dimer bond); the atom's end groups: (NH₂); the atom's bonds to the solid: 3)", "what_changes": "the etchant", "here": "HF"}, {"series": "A molecule breaks one of a surface atom's bonds (the etchant: HF; the proton's relay: none; the surface: Ge(100)-(2×1), with one H on each dimer atom; the site: 1; the bond: to *GeH (a dimer bond); the atom's bonds to the solid: 3)", "what_changes": "the atom's end groups", "here": "(NH₂)"}, {"series": "A molecule breaks one of a surface atom's bonds (the etchant: HF; the proton's relay: none; the atom's end groups: (NH₂); the atom's bonds to the solid: 3; the kind of bond: one to the solid)", "what_changes": "the surface and its site, and where an atom has unlike bonds the one that breaks", "here": "Ge(100)-(2×1), with one H on each dimer atom; site 1; (*Ge)₂(*GeH)Ge(NH₂); bond to *GeH (a dimer bond)"}], "method": {"slab": "The slab was cut from the bulk crystal, with 7 atomic layers and an H-capped back. The lowest 2 layers and their H are held. For this record DFT relaxed all but the 32 held atoms of the slab's 82 (Ge₅₆NH₂₅), in a periodic cell of 11.31 by 11.31 Å at 90° (1.28 nm²) that is 25 Å high. The cell's sides and the held atoms' places were set beforehand, with our DFT code, another plane-wave PAW code.", "dft": "Plane-wave PAW DFT in VASP 6.6.1, with a cutoff of 500 eV, a 2×2 mesh of k-points shifted from Γ by 0.5 and 0.5 of a step, Gaussian smearing of 0.01 eV and a dipole correction. Each gas is one molecule in a box, at the same cutoff. The PAW datasets are VASP's F_GW_new, Ge_GW, Ge_d, H_GW and N_GW_new, whose projectors are applied in real space on slabs. Of an element's two, the one with the d shell as valence is for its atoms in the bonds that the search named, those that leave, those bound to N, O or F before the step, and a gas's. Structures were converged on r²SCAN+rVV10's own forces, to 0.045 eV/Å unless a doubt says otherwise, by our optimiser, in which a learned potential only chooses the next point. Each energy is then a single point from a fresh start, with its total moment held at a whole number. Where a closed shell on a slab had orbitals that polarise easily, or a narrow gap, a start with opposed moments was tried too, and a triplet if that won, if the gap was narrow or, in r²SCAN+rVV10, if one atom had filled and empty levels close together. A molecule with a small gap was tried at other total moments. Other methods began from r²SCAN+rVV10's moments, and on a slab kept an open shell's total. The lowest state is given, and that search can miss a lower one. The values in HSE06-D3(BJ), rev-vdW-DF2 and RPBE are such single points on r²SCAN+rVV10's structures, and not those methods' own minima or saddles. RPBE has no dispersion term, so can put a state that dispersion binds, as it does a large adsorbed molecule, far too high. The values on a finer k-mesh are single points on the same structures. Short launches in RPBE start each run, seed its spins, and print the charges of r²SCAN+rVV10's orbitals, which they then hold still. Their energies and forces, of which VASP can warn, aren't used. HSE06's exact exchange is on VASP's coarser grid (PRECFOCK = Fast), which by an estimate puts about 1% of such cases off by 0.02 to 0.05 eV, or over 10% of a small value.", "search": "Paths were searched with the potential PET-MAD (PET-MAD-S 1.6, learned from r²SCAN without spin), with D3(BJ) added. From 1 choice of reacting atoms it relaxed 98 poses with the bonds half made, tried to climb from 4 of them to saddles, and drove the bonds from 10 other starts, and found 14 paths, repeats included. 2 of the lowest paths were then tried in DFT. The record gives one that runs downhill from the gas if there is one, and otherwise the lowest, preferring those without side reactions. Each saddle has a negative curvature in DFT, and was followed down on both sides. A lower path, or another reaction altogether, may exist. Any barrier between the gas and the path's start wasn't searched for in DFT. Beside those counts, a second search from 25 new starts, with another learned potential, offered DFT one further path. The lowest product was also sought by a second search, from new starts. Adsorbed forms were then sought again, by 114 relaxations on PET-MAD, this time also keeping those in which a proton passes to a base. Some began on the nearby NH₂ groups, which was only tried for hydrogen halides. DFT relaxed 1 of the new forms, which gave the adsorbed complex.", "clusters": "A value “on a cluster” is the slab's in HSE06-D3(BJ), plus the named method's less HSE06-D3(BJ)'s on H16FGe9N, which is cut from each structure around the reacting atoms, with H on its 12 cut bonds. A gas is its own cluster. Those runs are PySCF's, all-electron and scalar-relativistic (X2C), with density fitting and no counterpoise correction. The functionals are in x2c-TZVPPall with added diffuse functions, and the VV10 and rVV10 terms are evaluated on densities that were converged without them. Whatever the cluster leaves out, such as most of a molecule's binding by dispersion, stays the hybrid's. As a test of the cut, the change from r²SCAN+rVV10 to HSE06-D3(BJ) in the barrier differs by 0.04 eV between cluster and slab, or 3% of that value. In six steps of deposition, ωB97M-V's values on a cluster lay a mean 0.07 eV (6%) from its values on the whole slab in our DFT code, mostly binding more, and 0.19 eV (25%) for one adsorption.", "zero_point_terms": "They are harmonic, from the vibrations of 12 atoms at and around the reacting bonds, with all the others held. DFT's are from central differences of 0.03 Å, which soften the turning of an X–H, so that a free H₂'s or HF's reads up to about 200i cm⁻¹. "}, "known_errors": ["Where 17 saddles from the same search were set against experiments, mostly for small molecules on silicon and metals, r²SCAN+rVV10's energy from the gas was off by 0.38 eV on average (70% of their mean size), and too low in 16. Against seven measured activation energies of eliminations from silanes, halodisilanes and germanes in the gas, r²SCAN+rVV10 with zero-point terms was off by 0.18 eV on average (8%), and missed our mark on the changes between like reactions (0.28 eV off, or about 100% of their mean size). On those molecules ωB97M-V (7%) and CCSD(T) (5%) met our marks. The highest step of one atom's removal didn't predict the measured activation energies of eight whole etches of Si and SiO₂, and missed our mark. Three of those, all by halogens or their atoms, had a stage for which no path to a stable product was found, and the other five were off by 0.8 eV on average (about 80%). These checks, and any counts of repeated searches, are from calculations in our DFT code, another code. The quickest 26 of 28 steps that were searched afresh in both codes had the same sort of outcome, though in one a search found only a part of the path. Their r²SCAN+rVV10 barriers and other energies differed by a mean 0.018 eV (under 2%), and by at most 0.05 eV but for two reaction energies (0.13 and 0.28 eV), whose searches probably found different products. The other 2 weren't compared.", "In a random 44 steps with a whole barrier, a harder search from another seed moved that by a mean 0.04 eV (3%), and lowered no highest saddle by over 0.05 eV, but in two it found only a barrier 0.3 or 0.5 eV (5 or 48%) higher. Of eight with a partial or stray path, it lowered one by 1.05 eV (75% of those barriers' mean). Of 11 with no barrier, it gave a saddle in one. ", "Energies are electronic ones, extrapolated to no smearing, with no zero-point, thermal or entropy terms and no spin–orbit coupling. They hold for this slab and coverage, and the slab's size wasn't varied for this case.", "A lower adsorbed form may still lie nearby. "], "doubts": ["Some of these results are doubtful; see the notes after them."], "reacting_bonds": {"mechanism_searched": "The reacting Ge atom gains F, and the Ge atom from which it parts gains H.", "site_and_mechanism": "directly", "bonds_to_form": ["Ge49–F83", "Ge52–H84"], "bonds_to_break": ["F83–H84", "Ge49–Ge52"]}, "outcome": "One saddle was found on the path.", "values": [{"quantity": "barrier", "definition": "The energy of the saddle less that of the adsorbed complex. The path itself starts 0.52 eV above the latter, and no barrier between those two was calculated.", "eV": {"r²SCAN+rVV10": 1.58, "HSE06-D3(BJ)": 1.61, "rev-vdW-DF2": 1.41, "RPBE": 1.48, "ωB97M-V on a cluster": 1.6, "r²SCAN+rVV10 on a finer k-mesh": 1.59}, "agreement": "The slab's 3 methods with dispersion span 0.20 eV, or 13% of r²SCAN+rVV10's value.", "zero_point_term_to_add_eV": {"r²SCAN+rVV10": -0.08}}, {"quantity": "saddle's energy from the gas", "definition": "The energy of the saddle less that of the reactants apart. It's negative where the saddle lies below the gas's level.", "eV": {"r²SCAN+rVV10": 0.79, "HSE06-D3(BJ)": 0.9, "rev-vdW-DF2": 0.66, "RPBE": 1.07, "ωB97M-V on a cluster": 0.92, "r²SCAN+rVV10 on a finer k-mesh": 0.8}, "agreement": "The slab's 3 methods with dispersion agree on the sign, and span 0.24 eV, or 30% of r²SCAN+rVV10's value. RPBE, without dispersion, has the same sign as r²SCAN+rVV10.", "zero_point_term_to_add_eV": {"r²SCAN+rVV10": 0.01}}, {"quantity": "reverse barrier", "definition": "The energy of the saddle less that of the path's end.", "eV": {"r²SCAN+rVV10": 1.4, "HSE06-D3(BJ)": 1.37, "rev-vdW-DF2": 1.16, "RPBE": 1.13, "ωB97M-V on a cluster": 1.58, "r²SCAN+rVV10 on a finer k-mesh": 1.4}, "agreement": "The slab's 3 methods with dispersion span 0.24 eV, or 17% of r²SCAN+rVV10's value.", "zero_point_term_to_add_eV": {"r²SCAN+rVV10": -0.01}}, {"quantity": "adsorption energy", "definition": "The energy of the adsorbed complex less that of the reactants apart. It's negative where the gas binds, before it reacts. Only places near the reacting sites were searched.", "eV": {"r²SCAN+rVV10": -0.79, "HSE06-D3(BJ)": -0.71, "rev-vdW-DF2": -0.75, "RPBE": -0.41, "ωB97M-V on a cluster": -0.68, "r²SCAN+rVV10 on a finer k-mesh": -0.79}, "agreement": "The slab's 3 methods with dispersion agree on the sign, and span 0.08 eV, or 10% of r²SCAN+rVV10's value. RPBE, without dispersion, has the same sign as r²SCAN+rVV10.", "zero_point_term_to_add_eV": {"r²SCAN+rVV10": 0.09}}, {"quantity": "reaction energy", "definition": "The energy of the path's end less that of the reactants apart. It's negative where the step releases energy. The product is the minimum in which this path ends, and may not be the lowest.", "eV": {"r²SCAN+rVV10": -0.61, "HSE06-D3(BJ)": -0.47, "rev-vdW-DF2": -0.5, "RPBE": -0.06, "ωB97M-V on a cluster": -0.65, "r²SCAN+rVV10 on a finer k-mesh": -0.6}, "agreement": "The slab's 3 methods with dispersion agree on the sign, and span 0.14 eV, or 23% of r²SCAN+rVV10's value. RPBE, without dispersion, has the same sign as r²SCAN+rVV10.", "zero_point_term_to_add_eV": {"r²SCAN+rVV10": 0.01}}], "rate_constants": {"about": "log₁₀ of rates in s⁻¹ over one saddle at one site, by harmonic transition-state theory. Each takes its method's energies, and r²SCAN+rVV10's quantum vibrations of the atoms that the zero-point terms cover, with those under 50 cm⁻¹ raised to that. The spread is that of the methods with dispersion. It isn't the whole error, since tunnelling, other paths, anharmonic motion and the other atoms' entropy are left out. None is given where a barrier is too low for the theory, or from a molecule that the method binds by under 3kT. They haven't been checked against measurements, and aren't rates of growth or etching.", "tables": [{"of": "From the gas over the saddle. It's for a free site and an ideal gas at 1 Torr, and holds while adsorbed molecules mostly desorb again. None is given where they would mostly fill the site.", "rates": [{"celsius": 250, "log10_per_second": {"r²SCAN+rVV10": -4.3, "HSE06-D3(BJ)": -5.3, "rev-vdW-DF2": -3.1, "RPBE": -7.0, "ωB97M-V on a cluster": -5.6}, "spread_in_decades": 2.5}, {"celsius": 600, "log10_per_second": {"r²SCAN+rVV10": -1.2, "HSE06-D3(BJ)": -1.8, "rev-vdW-DF2": -0.4, "RPBE": -2.8, "ωB97M-V on a cluster": -1.9}, "spread_in_decades": 1.5}]}, {"of": "From the adsorbed complex over the saddle. The molecule can desorb instead, so this doesn't rank gases by how readily they react.", "rates": [{"celsius": 25, "log10_per_second": {"r²SCAN+rVV10": -12.4, "HSE06-D3(BJ)": -12.9, "rev-vdW-DF2": -9.6, "RPBE": -10.8, "ωB97M-V on a cluster": -12.7}, "spread_in_decades": 3.3}, {"celsius": 250, "log10_per_second": {"r²SCAN+rVV10": -1.3, "HSE06-D3(BJ)": -1.6, "rev-vdW-DF2": 0.3, "RPBE": -0.4, "ωB97M-V on a cluster": -1.5}, "spread_in_decades": 1.9}, {"celsius": 600, "log10_per_second": {"r²SCAN+rVV10": 4.7, "HSE06-D3(BJ)": 4.5, "rev-vdW-DF2": 5.6, "RPBE": 5.2, "ωB97M-V on a cluster": 4.6}, "spread_in_decades": 1.1}]}, {"of": "Backwards from the path's end over the saddle.", "rates": [{"celsius": 25, "log10_per_second": {"r²SCAN+rVV10": -10.8, "HSE06-D3(BJ)": -10.2, "rev-vdW-DF2": -6.8, "RPBE": -6.3, "ωB97M-V on a cluster": -13.8}, "spread_in_decades": 7.0}, {"celsius": 250, "log10_per_second": {"r²SCAN+rVV10": -0.5, "HSE06-D3(BJ)": -0.2, "rev-vdW-DF2": 1.8, "RPBE": 2.1, "ωB97M-V on a cluster": -2.2}, "spread_in_decades": 4.0}, {"celsius": 600, "log10_per_second": {"r²SCAN+rVV10": 4.9, "HSE06-D3(BJ)": 5.1, "rev-vdW-DF2": 6.3, "RPBE": 6.5, "ωB97M-V on a cluster": 3.9}, "spread_in_decades": 2.4}]}]}, "notes": ["A separate search over sites and conformers found no product of this equation alone that lies more than 0.05 eV below this path's."], "states": {"about": "All of these are r²SCAN+rVV10's, unless a key names another method. An atom's number is its place in the cell, and a bonded neighbour is any atom within about 1.3 times the sum of the covalent radii, which at a saddle can be a mere contact. Energies count from the surface before the step, with any arriving gas far away. An imaginary wavenumber is from DFT's curvature along a direction that the optimiser's model gave, so its size is roughly a lower limit. Stiff vibrations are the harmonic ones above 1300 cm⁻¹, of the atoms around the reacting bonds alone. A slab's gap and edges are those of the whole thin slab at its k-points, surface states and underside included, so they aren't the material's own. Those points omit Γ, so they can overstate even the slab's gap, and serve only to compare states. Where a molecule has no bound empty level, its LUMO is a state of its box. The dipole is the whole cell's, and is positive where its positive end is on top. Bader's charges are left out where their basins were doubtful, and on a slab with covalent bonds between like atoms, where their signs can mislead. Hirshfeld's are on another scale, and are usually several times smaller. ", "in_order": [{"state": "the surface before the step", "is": "a minimum", "lengths_Å": {"Ge49–Ge52": 2.53}, "stiff_vibrations_per_cm": [1551, 2037, 3468, 3554], "bonded_neighbours_Å": {"Ge49": "N80 1.86, Ge42 2.45, Ge41 2.45, Ge52 2.53", "Ge52": "H75 1.54, Ge45 2.45, Ge44 2.45, Ge49 2.53"}, "hirshfeld_charges_e": {"Ge49": 0.15, "Ge52": 0.04}, "gap_eV": {"r²SCAN+rVV10": 1.39, "HSE06-D3(BJ)": 1.75}, "band_edges_from_the_vacuum_eV": {"r²SCAN+rVV10": {"highest_filled": -4.74, "lowest_empty": -3.35}, "HSE06-D3(BJ)": {"highest_filled": -4.94, "lowest_empty": -3.19}}, "dipole_e_Å": 0.11}, {"state": "the arriving gas", "is": "a molecule of HF", "lengths_Å": {"F83–H84": 0.92}, "stiff_vibrations_per_cm": [4055], "bonded_neighbours_Å": {"F83": "H84 0.92", "H84": "F83 0.92"}, "hirshfeld_charges_e": {"F83": -0.22, "H84": 0.22}, "homo_lumo_gap_eV": {"r²SCAN+rVV10": 9.72, "HSE06-D3(BJ)": 10.73}}, {"state": "the adsorbed complex", "is": "a minimum off the path, the lowest that was found with the gas whole, which may lie at another site", "energy_eV": -0.79, "lengths_Å": {"F83–H84": 1.0, "H84–N80": 1.54, "H84–Ge49": 2.7}, "stiff_vibrations_per_cm": [1556, 2035, 2503, 3456, 3540], "bonded_neighbours_Å": {"Ge49": "N80 1.91, Ge42 2.44, Ge41 2.45, Ge52 2.51", "N80": "H81 1.02, H82 1.02, Ge49 1.91", "F83": "H84 1.00", "H84": "F83 1.00"}, "hirshfeld_charges_e": {"Ge49": 0.14, "N80": -0.23, "F83": -0.25, "H84": 0.09}, "gap_eV": {"r²SCAN+rVV10": 1.38, "HSE06-D3(BJ)": 1.74}, "dipole_e_Å": 0.13}, {"state": "the path's start", "is": "a minimum", "energy_eV": -0.27, "lengths_Å": {"Ge49–F83": 3.56, "Ge52–H84": 2.66, "F83–H84": 0.93, "Ge49–Ge52": 2.53}}, {"state": "the saddle", "is": "a saddle", "energy_eV": 0.79, "lengths_Å": {"Ge49–F83": 2.46, "Ge52–H84": 2.09, "F83–H84": 0.99, "Ge49–Ge52": 3.53}, "angles_deg": {"H84–F83–Ge49": 84, "Ge52–Ge49–F83": 59, "F83–H84–Ge52": 170, "Ge49–Ge52–H84": 46}, "stiff_vibrations_per_cm": [1551, 1958, 2562, 3490, 3591], "bonded_neighbours_Å": {"Ge49": "N80 1.81, Ge42 2.43, Ge41 2.44", "Ge52": "H75 1.56, Ge44 2.45, Ge45 2.45", "F83": "H84 0.99", "H84": "F83 0.99"}, "hirshfeld_charges_e": {"Ge49": 0.26, "Ge52": -0.02, "F83": -0.19, "H84": 0.07}, "gap_eV": {"r²SCAN+rVV10": 1.25, "HSE06-D3(BJ)": 1.64}, "dipole_e_Å": -0.04}, {"state": "the path's end", "is": "a minimum", "energy_eV": -0.61, "lengths_Å": {"Ge49–F83": 1.78, "Ge52–H84": 1.52, "F83–H84": 2.38, "Ge49–Ge52": 4.35}, "stiff_vibrations_per_cm": [1552, 2054, 2149, 3469, 3559], "bonded_neighbours_Å": {"Ge49": "F83 1.78, N80 1.84, Ge41 2.43, Ge42 2.43", "Ge52": "H84 1.52, H75 1.54, Ge45 2.44, Ge44 2.44", "F83": "Ge49 1.78", "H84": "Ge52 1.52"}, "hirshfeld_charges_e": {"Ge49": 0.29, "Ge52": 0.11, "F83": -0.25, "H84": -0.05}, "gap_eV": {"r²SCAN+rVV10": 1.48, "HSE06-D3(BJ)": 1.85}, "dipole_e_Å": -0.02}]}, "structures": {"about": "Positions in Å of the reacting groups and the atoms that hold them, with the vacuum along +z. The minima and saddles are r²SCAN+rVV10's. The slab is periodic in its plane, so two bonded atoms may be printed a cell apart.", "the path's start": "Ge41 4.31 4.16 14.01; Ge42 7.16 7.00 14.04; Ge44 6.99 1.48 14.03; Ge45 9.83 4.33 14.03; Ge49 6.14 5.16 15.28; Ge52 7.94 3.37 15.25; H75 8.32 3.01 16.73; N80 5.53 5.72 16.94; F83 8.51 5.39 17.93; H84 8.47 4.51 17.60", "the saddle": "Ge41 4.25 4.09 13.97; Ge42 7.21 7.08 13.97; Ge44 7.06 1.53 14.07; Ge45 9.78 4.24 14.07; Ge49 5.66 5.67 15.19; Ge52 8.13 3.17 15.53; H75 9.04 2.24 16.39; N80 4.53 6.68 16.20; F83 6.98 5.45 17.25; H84 7.37 4.66 16.79", "the path's end": "Ge41 4.25 4.15 13.99; Ge42 7.16 7.06 13.99; Ge44 7.03 1.46 14.04; Ge45 9.86 4.29 14.04; Ge49 5.62 5.70 15.27; Ge52 8.69 2.62 15.40; H75 9.77 1.55 15.64; N80 4.50 6.81 16.21; F83 6.54 4.76 16.46; H84 8.22 3.10 16.76"}, "notes_on_the_results": {"doubts": ["The path's start lies 0.52 eV above the adsorbed complex. No path up to it was converged, so a higher saddle may lie there."]}, "run_times": ["relaxations with the learned potential PET-MAD and D3(BJ) (82 atoms): 73 s on 8 vCPUs (AMD EPYC).", "search for the step's paths with the learned potential PET-MAD and D3(BJ) (84 atoms): 406 s on 16 vCPUs (AMD EPYC).", "starts for a second search with the learned potential PET-MAD and D3(BJ) (84 atoms): 225 s on 8 vCPUs (AMD EPYC).", "searches for saddles and their ends with a learned potential, and not DFT (84 atoms): 23 s on one shared H100.", "single points on a second search's paths with the learned potential PET-MAD and D3(BJ) (84 atoms): 28 s on 4 vCPUs (AMD EPYC).", "search for the lowest product with the learned potential PET-MAD and D3(BJ) (84 atoms): 155 s on 16 vCPUs (Intel Xeon).", "first guesses at the step's saddles with the learned potential PET-MAD and D3(BJ) (84 atoms): 219 s on 16 vCPUs (AMD EPYC).", "relaxations with a learned potential, and not DFT (84 atoms): 47 s on one shared H100.", "checks of the proposed structures with the learned potential PET-MAD and D3(BJ) (84 atoms): 29 s on 8 vCPUs (AMD EPYC).", "search for adsorbed complexes with the learned potential PET-MAD and D3(BJ) (84 atoms): 277 s on 16 vCPUs (Intel Xeon).", "single points of a molecule or a capped cluster in HSE06-D3(BJ), ωB97M-V, r²SCAN+rVV10, in a triple-zeta basis, in PySCF (25 atoms): 444 s on 16 vCPUs (Intel Xeon).", "single points of a molecule or a capped cluster in HSE06-D3(BJ), ωB97M-V, r²SCAN+rVV10, in a triple-zeta basis, in PySCF (2 atoms): 10 s on 8 vCPUs (AMD EPYC).", "single points of a molecule or a capped cluster in HSE06-D3(BJ), ωB97M-V, r²SCAN+rVV10, in a triple-zeta basis, in PySCF, 3 runs (27 atoms): 221 to 288 s each on 32 vCPUs (AMD EPYC)."]}